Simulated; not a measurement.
{"formula": "HfMoO4", "space_group": "I4_1/amd", "property": "Bader charges", "method": {"name": "r²SCAN+U (U = 2.7 eV on Mo), with Bader's analysis of the density", "program": "our DFT code", "known_error": "In our tests on over 100 crystals, our DFT code's and VASP's mean charges of an element differed by 0.01 e in the median, and by about 0.3 e at most, in perchlorates, where our DFT code's match a calculation with all the electrons."}, "notes": ["A Bader charge is not an oxidation state: in a salt it's usually smaller, and in an alloy it also counts how the atoms share the space.", "Our own script averages the atoms' charges, and gives any maximum of the density on a bond between two like atoms of a non-metal or metalloid to those atoms.", "The values leave out spin–orbit coupling.", "The remaining notes are on the crystal's structure and ground state.", "The gap in r²SCAN+U may be too narrow, but a U on Mo or W can also open a gap in a crystal that is really a metal.", "r²SCAN+U can choose the wrong magnetic order, or give one to a crystal that really has none."], "values": {"mean_charges_e": {"Hf": 2.77, "Mo": 2.38, "O": -1.29}, "mean_basin_volumes_Å3": {"Hf": 9.5, "Mo": 10.4, "O": 10.7}}, "structure": {"origin_choice": 2, "cell": {"a": 5.002, "c": 10.005}, "sites": [["Hf", "4a", 0, 0.75, 0.125], ["Mo", "4b", 0, 0.25, 0.375], ["O", "16f", 0.2544, 0, 0]], "relaxed_in": "r²SCAN+U (U = 2.7 eV on Mo)", "starting_structure": "a calculated one from the Alexandria database"}, "ground_state": {"method": "r²SCAN+U", "program": "our DFT code", "energy_above_hull_meV_per_atom": 50, "magnetic_order": "ferromagnetic"}, "notes_on_the_results": {"notes": ["The remaining notes are on the crystal's structure and ground state.", "The gap depends on the magnetic order: on the k-points of the final runs in r²SCAN+U, an order with opposed spins at +1.9 meV per Mo has a gap about 0.4 eV wider than the given order's."]}, "run_times": {"this_property": ["Our DFT code, r²SCAN+U single point with Bader charges (12 atoms, 288 k-points, spin-polarised): 40 s on 4 vCPUs (AMD EPYC)."]}}